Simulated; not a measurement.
{"step": "SiH3SiH* → SiH3* + SiH*", "face": "NiSi(111)", "about": "Part of a network of reactions for the thermal atomic layer deposition of NiSi on itself. The slab was cut from the crystal at rev-vdW-DF2's lattice (a = 5.156, b = 3.364, c = 5.600 Å), and is 8.2 Å thick, with its lowest 57% of atoms held and Ni and Si outermost. In rev-vdW-DF2 it had the lowest surface energy, by only 1 to 3%, of 39 endings of 9 low-index faces that aren't polar, each in its smallest cell, at chemical potentials midway between those of the film's equilibria with its two neighbouring solids. In rev-vdW-DF2's tests of this slab with Cl, CO and an adatom, a finer k-mesh than the energies' moved an energy of adsorption by up to 0.01 eV (0.8%), a wider cell (where the site was the same) by 0.009 eV (0.7%), and more held layers by 0.03 eV (2.3%), where the percentages are of those energies' mean size.", "method": "Plane-wave PAW DFT in our DFT code. rev-vdW-DF2 made the structures and vibrations, from starts that learned potentials proposed, and r²SCAN+rVV10, optB88-vdW and RPBE are single points on those structures. optB88-vdW is close kin to rev-vdW-DF2, so their agreement shows little, and RPBE has no dispersion, so it binds large fragments too weakly. A star marks what is adsorbed. Each fragment is alone in its cell on a clean face, where a film that grows is crowded and rough. Energies are electronic, with no zero-point energy unless they say so. The slab is Ni42Si48, with its lowest 51 atoms held, in a cell of 1.16 nm² by 25 Å, with a dipole correction. Its k-mesh is 2×2 shifted for structures and 3×3 shifted for energies, which are extrapolated from a Gaussian smearing of 0.2 eV. Each energy had a search for lower electronic states. rev-vdW-DF2's also tested for a magnet, and the other methods have spin only where it found one. Wavenumbers are with the slab held still, so by the reduced mass the stretch of a bond to one of its atoms is too low, by up to about half where that atom is much the lighter. Reactants and products are each at their lowest found, and apart, from runs that aren't among those timed here. Atoms count as bonded within 1.22 times the sum of their covalent radii plus 0.1 Å, and hollows of different stacking aren't told apart.", "search": "The learned potential PET-MAD began 18 scans and 40 guesses with the bonds half made, and refined the lowest, which it also tried at 24 other places. Another learned potential climbed from 32 copies of the lowest tops. DFT tried 4 of the lowest paths, and a lower one may exist. Moves between sites and conformers are taken to be faster than the step. One calculator jumped between all these structures, which is the likely cause of any warning on its trajectory's energy.", "known_errors": ["Against 15 barriers of small molecules on Ru, Rh, Ir and NiAl, derived from measurements (three are those of functionals that match molecular beams, one of them RPBE), the mean absolute error was 0.41 eV (46% of the mean size) in rev-vdW-DF2, 0.50 (55%) in r²SCAN+rVV10, 0.35 (39%) in optB88-vdW and 0.16 (18%) in RPBE. On average rev-vdW-DF2 put the 7 from the gas 0.56 eV (77%) too low, the 5 splittings on the surface 0.29 eV (31%) too low and the 3 recombinations 0.28 eV (22%) too high. In rev-vdW-DF2, 29 differences between them of over 0.2 eV (0.87 on average) were 58% off, and 86% had the right sign. So rev-vdW-DF2 missed our pass mark (0.2 eV and 25%, with differences under 50% off and 85% right in sign). RPBE met it. Trends between faces are barely tested. No measured case had a halogen, a precursor or a large ligand, or was on Mo or a silicide.", "A random 162 steps were searched again on PET-MAD alone, about three times as hard and from another seed. In rev-vdW-DF2 its top was over 0.1 eV lower (about 14% of a typical barrier) in 24, and that much higher in 11. Only 10 of the lower ones were converged saddles that lead to the products, and those were at most 0.5 eV lower.", "As a test of the program alone, VASP made r²SCAN+rVV10 single points on the same structures for 1099 steps of smaller fragments without spin. Its barriers differed from our DFT code's by a mean 0.004 eV (0.6% of their mean size), and by at most 0.03."], "outcome": "The top is a saddle that was converged on DFT's forces, with a negative curvature along its mode. DFT relaxations from its two sides gave the structures before and after it. Those could stop at 0.05 eV/Å, so either may be a shelf and no true minimum.", "top_above_the_reactants_eV": {"rev-vdW-DF2": 0.27, "r²SCAN+rVV10": 0.15, "optB88-vdW": 0.38, "RPBE": 0.39, "range": "0.24 eV, 81% of their mean size (0.23 eV without RPBE)"}, "reaction_energy_eV": {"rev-vdW-DF2": -1.04, "r²SCAN+rVV10": -1.26, "optB88-vdW": -0.92, "RPBE": -0.97, "range": "0.34 eV, 32% of their mean size (0.34 eV without RPBE)", "signs": "agree"}, "rates": {"about": "By transition-state theory, at kT/h over the highest in free energy of the top and the two sides, with no tunnelling, diffusion or count of equivalent paths. Where two fragments meet, a constant is per site, and is to be multiplied by both coverages. The adsorbate's atoms vibrate harmonically on a rigid slab, with imaginary modes and those under 50 cm⁻¹ raised to that, which understates the entropy of what is loosely bound.", "°C": [200, 300, 400], "forward": {"rev-vdW-DF2_zero_point_change_to_the_top_eV": -0.03, "rev-vdW-DF2_prefactor_over_the_top_at_300_°C_per_s": "2.2e+12", "log10_rate_constant_per_s": {"rev-vdW-DF2": [9.8, 10.2, 10.6], "r²SCAN+rVV10": [11.1, 11.3, 11.5], "optB88-vdW": [8.6, 9.3, 9.7], "RPBE": [8.5, 9.2, 9.6], "range": [2.6, 2.1, 1.9], "range_without_RPBE": [2.5, 2.0, 1.8]}}, "backward": {"rev-vdW-DF2_zero_point_change_to_the_top_eV": -0.02, "rev-vdW-DF2_prefactor_over_the_top_at_300_°C_per_s": "3.1e+12", "log10_rate_constant_per_s": {"rev-vdW-DF2": [-1.2, 1.2, 2.9], "r²SCAN+rVV10": [-2.3, 0.3, 2.1], "optB88-vdW": [-1.2, 1.2, 2.9], "RPBE": [-1.8, 0.7, 2.5], "range": [1.1, 0.9, 0.8], "range_without_RPBE": [1.1, 0.9, 0.8]}}}, "in_rev-vdW-DF2": {"apart": {"SiH3SiH*": "Si to 2 Si", "SiH3*": "Si to 1 Si", "SiH*": "Si to 2 Ni and 3 Si"}, "along_the_path": {"before": {"eV_against_the_top_on_the_structures_mesh": -0.02, "parting_Si1–Si3_Å": 2.41, "bonded": "Si to 1 Ni and 2 Si"}, "top": {"eV_against_the_top_on_the_structures_mesh": 0.0, "parting_Si1–Si3_Å": 2.51, "bonded": "Si to 1 Ni and 2 Si; Si to 1 Si"}, "after": {"eV_against_the_top_on_the_structures_mesh": -0.57, "parting_Si1–Si3_Å": 3.48, "bonded": "Si to 1 Ni and 3 Si; Si to 1 Si"}}, "at_the_top": {"bonds_to_the_slab_Å": {"Si1–Si(s)": [2.37, 2.47], "Si1–Ni(s)": [2.43], "Si3–Si(s)": [2.73]}, "own_bonds_Å": {"Si1–H2": 1.51, "Si1–Si3": 2.51, "Si3–H4": 1.51, "Si3–H5": 1.49, "Si3–H6": 1.5}, "bader_charge_e": 0.02, "bader_charges_e": {"Si1": 0.64, "H2": -0.61, "Si3": 1.87, "H4": -0.61, "H5": -0.64, "H6": -0.63}, "work_function_eV": {"clean": 4.92, "with_it": 4.87}, "d_band_centre_of_the_bonded_atoms_when_clean_eV": -2.02, "largest_move_of_a_slab_atom_Å": 0.77, "wavenumbers_cm-1": "95i 62 131 145 207 259 286 433 457 532 623 817 864 931 2037 2061 2092 2144", "structure_Å": "Si1 0.00 0.00 1.14; H2 -0.90 0.27 2.32; Si3 1.94 -0.79 2.52; H4 1.23 -0.20 3.71; H5 1.95 -2.27 2.74; H6 3.32 -0.22 2.65; Si(s) 0.52 1.85 -0.25; Si(s) -0.39 -2.04 -0.20; Ni(s) -1.94 -0.27 -0.30; Si(s) 2.84 -1.03 -0.04"}}, "notes_on_the_results": {"doubts": ["The top moves an atom of the slab by 0.77 Å, so it doesn't simply lie on the face as that was cut."]}, "run_times": ["a search for a fragment's poses with the learned potential PET-MAD (96 atoms): 238 s on 16 vCPUs (AMD EPYC).", "a search for a step's saddles with the learned potential PET-MAD (96 atoms): 906 s on 16 vCPUs (AMD EPYC).", "rev-vdW-DF2 search for a saddle and its ends in our DFT code, with the learned potential PET-MAD choosing the steps, 2 runs (96 atoms): 401 to 1,277 s each on 16 vCPUs (AMD EPYC).", "rev-vdW-DF2 relaxation of a slab in our DFT code (90 atoms): 40 s on 16 vCPUs (AMD EPYC).", "rev-vdW-DF2 single point on a slab in our DFT code, with a search for lower electronic states, 3 runs (90 to 96 atoms): 27 to 264 s each on 16 vCPUs (AMD EPYC).", "r²SCAN+rVV10 single point on a slab in our DFT code, with a search for lower electronic states, 2 runs (90 to 96 atoms): 126 to 201 s each on 16 vCPUs (AMD EPYC).", "optB88-vdW single point on a slab in our DFT code, with a search for lower electronic states, 2 runs (90 to 96 atoms): 44 to 69 s each on 16 vCPUs (AMD EPYC).", "RPBE single point on a slab in our DFT code, with a search for lower electronic states, 2 runs (90 to 96 atoms): 29 to 53 s each on 16 vCPUs (AMD EPYC).", "searches for saddles and their ends with a learned potential, and not DFT (96 atoms): 6 s on one shared H100.", "rev-vdW-DF2 force constants of an adsorbate by finite differences in our DFT code (96 atoms): 555 s on 16 vCPUs (AMD EPYC)."]}